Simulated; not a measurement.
{"formula": "Ca5TaN4F2", "space_group": "Amm2", "property": "refractive index and optical absorption", "method": {"name": "r²SCAN by independent particles, moved to HSE06's gap, without excitons, local fields, phonons or spin–orbit coupling", "program": "dft", "known_error": "We have no test on magnets, and in our tests on 54 other crystals with direct gaps over 1.2 eV, it missed the refractive index measured below the gap by 3% on average."}, "notes": ["In a magnet one shift for all transitions is crude, and those within an ion's own shell, which colour many such crystals, are missing.", "The onsets share the error of HSE06's gap. We have no test on such magnets, and in our tests on 44 magnetic insulators of 3d metals HSE06 missed the measured gap by 0.7 eV on average.", "The remaining notes are on the crystal's structure and ground state.", "r²SCAN can choose the wrong magnetic order, or give one to a crystal that really has none."], "caution": "Some of these results are doubtful; see the notes after them.", "values": {"refractive_index_at_long_wavelengths": 2.39, "electronic_permittivity": 5.72, "refractive_index_at_589_nm": 1.76, "refractive_index_at_589_nm_by_polarisation": {"along a": 0.87, "along b": 2.22, "along c": 2.2}, "birefringence_at_long_wavelengths": 0.309, "birefringence_at_589_nm": 1.358, "abbe_number": null, "onset_of_direct_absorption_at_1_per_μm_eV": 1.23, "onset_above_band_gap_eV": 0.19, "onset_of_direct_absorption_at_10_per_μm_eV": 1.57, "direct_absorption_at_589_nm_per_μm": 4.3, "efficiency_of_an_ideal_solar_cell_0.5_μm_thick_by_direct_absorption_percent": 25.8}, "structure": {"cell": {"a": 6.943, "b": 9.636, "c": 5.789}, "sites": [["Ca", "2a", 0, 0, 0], ["Ca", "8f", 0.2705, 0.1762, 0.4983], ["Ta", "2b", 0.5, 0, 0.0085], ["N", "4c", 0.2759, 0, 0.2105], ["N", "4e", 0.5, 0.1669, 0.8122], ["F", "4d", 0, 0.2226, 0.8186]], "relaxed_in": "r²SCAN", "starting_structure": "a calculated one from the Alexandria database"}, "ground_state": {"method": "r²SCAN", "program": "dft", "energy_above_hull_meV_per_atom": 81, "magnetic_order": "antiferromagnetic"}, "notes_on_the_results": {"notes": ["Every transition is moved up by 0.37 eV, which makes the least direct gap 1.23 eV, as in HSE06. The band gap in HSE06 is 1.04 eV, and without phonons nothing is absorbed between the two.", "The transition across r²SCAN's least direct gap is weak: its Kane energy 2|p|²/m is 0.62 eV, as a mean over polarisations (1.9 along a, 0.00 along b and 0.00 along c). No transition at that point up to 3.0 eV higher has a mean Kane energy of 1 eV.", "Some polarisation reaches 1 per μm at 1.23 eV, and at 1.53 eV all of them do, a spread of 0.31 eV. By axis, it is first reached at 1.23 eV along a, 1.53 eV along b and 1.45 eV along c.", "Up to 8 eV, the mean ε₂, smoothed by 0.1 eV, has peaks of 5.3 at 1.7 eV, 0.85 at 2.7 eV and 6.9 at 6.0 eV.", "Light of 589 nm lies above the direct gap, so the index there is the real part of a complex one, which we haven't tested and which can change fast with the wavelength. The mean index rises by 0.3164 from 656 to 486 nm, for an Abbe number of 2.5, which doesn't count, since the crystal absorbs at or near those wavelengths.", "The mean indices, the absorption, its onsets and the efficiency are from n and k averaged over the three principal polarisations, whose permittivities are the eigenvalues of the complex tensor. The electronic permittivity is the mean of those eigenvalues in the static limit, and so needn't be the mean index squared. At 589 nm the three polarisations have indices of 0.87, 2.20 and 2.22, and coefficients 4πk/λ of 11, 0.66 and 1.7 per μm. Where the polarisations differ much, a real film or powder can be far from their mean, depending on its grains' size and orientation.", "Sunlight (AM1.5G) offers 46.0 mA/cm² above the band gap of 1.04 eV, of which a film 500 nm thick on a mirror, with no reflection at its front, absorbs 37.6 by direct transitions. With only the radiative loss of a perfect absorber with that gap, a film's efficiency would be 25.8%.", "The remaining notes are on the crystal's structure and ground state.", "Each spin is spread over several atoms or lies between them. The spin density's absolute value adds up to 0.94 μB per formula unit, and the moments within atomic spheres, without their signs, to 0.19. The state that counts as parallel spins has a net moment of 1.00 μB per formula unit."]}, "run_times": {"this_property": ["HSE06 single point with band energies (24 atoms, 24 k-points, bands at 4 k-points, spin-polarised): 3.6 min on 16 vCPUs (Intel Xeon).", "PBEsol+U single point (24 atoms, 8 k-points, spin-polarised): 17 s on 4 vCPUs (Intel Xeon).", "HSE06 single point (24 atoms, 24 k-points, spin-polarised): 7.4 min on 16 vCPUs (Intel Xeon).", "r²SCAN single point with independent-particle optics, 2 runs (24 atoms, 96 k-points, spin-polarised): 7.4 min (1 k-point for the optics, 92 empty bands) and 71 min (140 empty bands, k·p interpolation between the k-points) on 4 vCPUs (Intel Xeon).", "Together these used 8.2 vCPU-hours."]}}